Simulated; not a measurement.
{"material": "amorphous AlErO₃ on monolayer MoTe₂", "family": "amorphous insulators on monolayer channels", "design": {"channel": "MoTe2", "host": "Al", "guest": "Er", "share": 0.5, "nitrogen": 0}, "what": "one periodic stack of amorphous AlErO₃ and monolayer MoTe₂, with two interfaces", "formula": "Al30Er30Mo12H8O94Te24", "method": "A stack is periodic, with one perfect trigonal prismatic sheet of 12 formula units between the two faces of a film of the insulator. The film was melted and quenched alone by the learned potential PET-MAD, with every mass set to 25 u, and four hydrogens on each face, which extra anions balance (two H₂O in an oxide). Restraints kept it within 21 Å, the anions apart, and each hydrogen on an anion near its face. That potential, with D3's dispersion, laid the sheet on the film and set the stack's height. Then r²SCAN+rVV10 relaxed its atoms for up to about eight steps at Γ, and r²SCAN at one other k-point lined up the sheet and the film's middle by the potentials at their atoms. The insulator's edges are medians over 6 cells of the glass alone, which PET-MAD quenched and r²SCAN relaxed. They are from PBE0 with 1/ε∞ of exact exchange, in one snapshot of PET-MAD's zero-point and 300 K vibrations. The sheet is cut from the 2H crystal, as r²SCAN+rVV10 relaxes that. Its edges are the free sheet's in HSE06, each moved as spin–orbit coupling moves r²SCAN's. The code is our DFT code, but for the crystal, the spin–orbit shifts and the glass's ε∞, which are VASP's.", "check_against_measurements": {"summary": "This method failed its check, against 20 barriers for holes by photoemission on MoS₂ and WS₂ of one or more layers. A change of insulator was 1.31 eV off (root mean square), where 0.5 was allowed and predicting no change gives 1.28. The values were 1.0 eV off, and the worst, one each of TiO₂ and ZnO, 2.5 eV. Three changes of channel on silica were 0.95 eV off, against 0.57. Six conduction edges by internal photoemission were from 0.4 eV too low to 1.4 eV too high. These figures are from before hydrogen was tethered to the anions in the melt. The channel's gap, which the barrier for electrons subtracts, is unchecked, as are the density, the permittivity and the bonds.", "properties": {}}, "known_limit": "Where our DFT code holds a lanthanide's 4f shell in the core, it uses pslibrary's PAW files with an added f projector. That projector was set by agreement with VASP, so a repeat in VASP isn't wholly independent.", "caveats": ["The barriers rest on the dipoles of the film's faces, which the potential and the assumed amount of hydrogen set, and the standard errors leave that out. The potential feels no long-range field, and nothing keeps a film unpolarised. So a stack's barriers are for the film's middle, between faces whose own can differ by 2 eV. An insulator that is grown on a sheet may meet it quite differently, and its screening of the sheet's gap isn't included.", "A stack has a gap if r²SCAN gives it over 0.3 eV at its one k-point. The others are averaged in, and the mean is unsound if they are the majority.", "The learned potential treated Er as Y. DFT has Er with its 4f shell in the core, so the edges leave out any 4f levels.", "By our own rule, a cell is partly crystallised if its cations' strongest Bragg peak is over half a perfect crystal's. Glassy ones have 0.15 to 0.4 of it, and some lie between.", "The hybrid's gaps of these glasses can miss those of real films by about 2 eV either way. Silica's is 9.9 eV against a measured 8.9 (Afanas'ev and Stesmans, 2000).", "The quick quench leaves defects in some films, such as molecules of water, or silicon with under four anions."], "this_stack": {"electron_barrier_ev": 2.648, "hole_barrier_ev": 2.362, "r2scan_gap_at_one_k_point_ev": 1.52}, "mean_of_all_stacks": {"electron_barrier_ev": 2.323, "hole_barrier_ev": 2.687, "percent_with_a_gap": 100.0}, "partly_crystallised": false, "strongest_bragg_peak_of_the_cations": 0.227, "closest_pair_across_without_hydrogen": {"atoms": "Te–O", "angstrom": 3.21}, "hydrogens_on_no_anion": 0, "quench_ps": 14.7, "structure_from_learned_potential": {"lattice_angstrom": [[12.271, 0.0, 0.0], [-6.135, 10.627, 0.0], [0.0, 0.0, 25.802]], "sites_fractional": [["Mo", 0.1648, 0.6667, 0.0699], ["Te", 0.8325, 0.3352, 0.9994], ["Te", 0.8315, 0.3368, 0.1374], ["Mo", 0.331, 0.0003, 0.0697], ["Te", 0.9997, 0.6693, 0.0], ["Te", 0.9979, 0.6671, 0.1394], ["Mo", 0.1655, 0.1678, 0.0699], ["Te", 0.8318, 0.8339, 0.0006], ["Te", 0.832, 0.8347, 0.1397], ["Mo", 0.3316, 0.5, 0.0704], ["Te", 0.9984, 0.1673, 0.0002], ["Te", 0.9993, 0.1684, 0.1398], ["Mo", 0.4967, 0.8322, 0.07], ["Te", 0.1652, 0.5002, 0.0004], ["Te", 0.1647, 0.4998, 0.1398], ["Mo", 0.4989, 0.3351, 0.0691], ["Te", 0.1648, 0.0009, 0.0003], ["Te", 0.1657, 0.0019, 0.1401], ["Mo", 0.6651, 0.6671, 0.0705], ["Te", 0.3316, 0.334, 0.9998], ["Te", 0.3333, 0.3342, 0.1394], ["Mo", 0.8323, 0.0012, 0.0699], ["Te", 0.4972, 0.6644, 0.0014], ["Te", 0.4983, 0.6668, 0.1404], ["Mo", 0.6651, 0.1679, 0.0687], ["Te", 0.3313, 0.8333, 0.0003], ["Te", 0.3304, 0.833, 0.1395], ["Mo", 0.8318, 0.5025, 0.0687], ["Te", 0.4975, 0.1667, 0.9991], ["Te", 0.4989, 0.1694, 0.1374], ["Mo", 0.9991, 0.8352, 0.0704], ["Te", 0.6636, 0.4997, 0.0003], ["Te", 0.6655, 0.5008, 0.1394], ["Mo", 0.9985, 0.3342, 0.0696], ["Te", 0.6641, 0.9987, 0.0004], ["Te", 0.6636, 0.9999, 0.138], ["O", 0.3127, 0.8917, 0.4713], ["Er", 0.6347, 0.1171, 0.4045], ["O", 0.2553, 0.3134, 0.2576], ["O", 0.8867, 0.1296, 0.8181], ["O", 0.0179, 0.6696, 0.4656], ["O", 0.0641, 0.1475, 0.4086], ["Er", 0.1968, 0.5733, 0.3274], ["O", 0.3467, 0.3233, 0.831], ["O", 0.3864, 0.6036, 0.7424], ["O", 0.3318, 0.2102, 0.7203], ["Al", 0.8574, 0.8273, 0.4647], ["Al", 0.314, 0.0436, 0.5811], ["Al", 0.6266, 0.8617, 0.4311], ["O", 0.1424, 0.4449, 0.7634], ["Al", 0.6875, 0.1039, 0.5786], ["Al", 0.6811, 0.5686, 0.4892], ["Er", 0.6744, 0.2602, 0.8226], ["O", 0.9401, 0.1434, 0.2974], ["Er", 0.4835, 0.7901, 0.5323], ["O", 0.5691, 0.6201, 0.816], ["Er", 0.9477, 0.9798, 0.7725], ["O", 0.285, 0.6662, 0.5322], ["O", 0.0916, 0.9425, 0.8005], ["O", 0.991, 0.8623, 0.4268], ["O", 0.2693, 0.1655, 0.3688], ["O", 0.7881, 0.9076, 0.4296], ["O", 0.3384, 0.3749, 0.6261], ["Er", 0.4406, 0.9156, 0.7482], ["O", 0.7942, 0.8716, 0.8256], ["O", 0.7418, 0.1639, 0.8829], ["O", 0.721, 0.541, 0.3406], ["Er", 0.0513, 0.4666, 0.6296], ["O", 0.0338, 0.9784, 0.3302], ["Er", 0.6815, 0.9072, 0.6833], ["O", 0.7625, 0.4418, 0.2709], ["Al", 0.5427, 0.692, 0.7629], ["O", 0.1594, 0.9751, 0.5561], ["O", 0.6473, 0.7128, 0.7092], ["Er", 0.3339, 0.8322, 0.3921], ["Al", 0.4099, 0.1591, 0.3603], ["O", 0.3641, 0.6562, 0.3799], ["Al", 0.4204, 0.5855, 0.4223], ["Al", 0.6525, 0.0679, 0.2734], ["O", 0.2303, 0.576, 0.6672], ["O", 0.3191, 0.0041, 0.7584], ["O", 0.471, 0.4564, 0.7089], ["Al", 0.0209, 0.2651, 0.4046], ["O", 0.0201, 0.7386, 0.5928], ["O", 0.6701, 0.9383, 0.2835], ["O", 0.5872, 0.0684, 0.7958], ["O", 0.0179, 0.5196, 0.5488], ["O", 0.1758, 0.9025, 0.3783], ["Er", 0.8581, 0.0883, 0.4793], ["Al", 0.4467, 0.9317, 0.6299], ["O", 0.5547, 0.9044, 0.3828], ["O", 0.9539, 0.9812, 0.5063], ["Er", 0.2569, 0.1284, 0.7962], ["Er", 0.4152, 0.5877, 0.657], ["O", 0.557, 0.7083, 0.5922], ["O", 0.3558, 0.1564, 0.6294], ["O", 0.867, 0.0519, 0.714], ["O", 0.6854, 0.1668, 0.3263], ["Al", 0.118, 0.0189, 0.3993], ["O", 0.591, 0.3705, 0.7872], ["O", 0.5163, 0.2818, 0.3243], ["O", 0.0034, 0.5119, 0.2836], ["O", 0.1471, 0.6729, 0.384], ["O", 0.7255, 0.2653, 0.4624], ["O", 0.4685, 0.0481, 0.6776], ["Al", 0.8718, 0.5463, 0.3262], ["Er", 0.5415, 0.4289, 0.8578], ["O", 0.0932, 0.3626, 0.3508], ["Er", 0.5995, 0.2865, 0.5118], ["O", 0.8096, 0.3431, 0.7493], ["O", 0.3133, 0.9014, 0.5942], ["O", 0.0376, 0.5953, 0.7235], ["O", 0.1243, 0.3602, 0.5843], ["O", 0.7805, 0.1877, 0.2364], ["O", 0.1776, 0.942, 0.6769], ["O", 0.5267, 0.7169, 0.4613], ["Al", 0.3871, 0.4562, 0.2611], ["Er", 0.8872, 0.2927, 0.3154], ["O", 0.585, 0.8527, 0.7685], ["Al", 0.1191, 0.064, 0.5152], ["O", 0.412, 0.0196, 0.3444], ["O", 0.6114, 0.8128, 0.8895], ["O", 0.4949, 0.0183, 0.2466], ["Er", 0.1651, 0.4644, 0.5131], ["O", 0.6448, 0.9779, 0.4773], ["O", 0.2114, 0.0699, 0.4598], ["O", 0.763, 0.6592, 0.6274], ["O", 0.3413, 0.7913, 0.303], ["O", 0.9273, 0.8227, 0.7107], ["O", 0.7153, 0.6294, 0.8884], ["Al", 0.6618, 0.6219, 0.376], ["Er", 0.8585, 0.5651, 0.5851], ["Al", 0.3495, 0.9329, 0.2861], ["O", 0.2128, 0.2331, 0.5241], ["O", 0.4726, 0.8314, 0.6704], ["Er", 0.8332, 0.9686, 0.3402], ["O", 0.5462, 0.9623, 0.5753], ["O", 0.5004, 0.5187, 0.3918], ["Al", 0.0516, 0.75, 0.405], ["Er", 0.9737, 0.263, 0.7505], ["Al", 0.6848, 0.7368, 0.8559], ["O", 0.7581, 0.7221, 0.5251], ["Er", 0.6868, 0.2471, 0.6684], ["Er", 0.6871, 0.9858, 0.8357], ["O", 0.7126, 0.0865, 0.6464], ["O", 0.0901, 0.1199, 0.6142], ["O", 0.8335, 0.1376, 0.5554], ["Al", 0.78, 0.6943, 0.6947], ["Al", 0.1963, 0.5964, 0.734], ["Er", 0.9016, 0.4547, 0.4573], ["O", 0.0105, 0.3396, 0.4609], ["Al", 0.3414, 0.0451, 0.47], ["O", 0.6735, 0.7575, 0.3474], ["O", 0.5367, 0.4819, 0.2593], ["O", 0.3013, 0.4591, 0.4576], ["O", 0.4609, 0.1608, 0.4281], ["O", 0.7642, 0.4913, 0.5106], ["O", 0.2046, 0.9141, 0.2688], ["O", 0.3625, 0.578, 0.2771], ["Al", 0.7186, 0.7512, 0.5884], ["O", 0.882, 0.4436, 0.3718], ["Er", 0.9214, 0.1283, 0.6285], ["Al", 0.8762, 0.4935, 0.7181], ["O", 0.8112, 0.8997, 0.6193], ["O", 0.4088, 0.1249, 0.5277], ["O", 0.8516, 0.1601, 0.3948], ["Al", 0.0921, 0.8721, 0.3169], ["O", 0.9759, 0.7133, 0.336], ["O", 0.9605, 0.2948, 0.6706], ["Al", 0.6125, 0.4235, 0.2971], ["Er", 0.1577, 0.7527, 0.533], ["Al", 0.6011, 0.4371, 0.7274], ["Al", 0.3307, 0.0704, 0.6923], ["O", 0.5729, 0.3379, 0.6733], ["O", 0.1165, 0.1914, 0.7683], ["O", 0.6671, 0.2356, 0.5823], ["O", 0.2579, 0.7499, 0.7597], ["Er", 0.0236, 0.9057, 0.6264], ["Er", 0.5102, 0.759, 0.3117], ["Er", 0.3464, 0.3105, 0.4521], ["Er", 0.1338, 0.1981, 0.3144], ["Al", 0.202, 0.2711, 0.5905], ["O", 0.6041, 0.3128, 0.8873], ["Er", 0.294, 0.3909, 0.7642], ["O", 0.5317, 0.4269, 0.4908], ["O", 0.7673, 0.5566, 0.7246], ["O", 0.7488, 0.6633, 0.4345], ["Er", 0.1221, 0.8228, 0.7456], ["O", 0.8547, 0.4499, 0.6511], ["Al", 0.4115, 0.3064, 0.6644], ["H", 0.0099, 0.5355, 0.2476], ["H", 0.836, 0.1581, 0.2248], ["H", 0.4948, 0.0757, 0.2206], ["H", 0.7791, 0.4136, 0.2387], ["H", 0.5372, 0.767, 0.9104], ["H", 0.9149, 0.1685, 0.8516], ["H", 0.7126, 0.1811, 0.9147], ["H", 0.786, 0.6502, 0.9104]]}, "structure_after_r2scan": {"lattice_angstrom": [[12.271, 0.0, 0.0], [-6.135, 10.627, 0.0], [0.0, 0.0, 25.802]], "sites_fractional": [["Mo", 0.136, 0.6693, 0.069], ["Te", 0.8033, 0.3369, 0.9983], ["Te", 0.8031, 0.3395, 0.1372], ["Mo", 0.3025, 0.0023, 0.0698], ["Te", 0.9709, 0.6719, 0.9988], ["Te", 0.9687, 0.6687, 0.1386], ["Mo", 0.1369, 0.1702, 0.0693], ["Te", 0.8046, 0.8361, 0.9996], ["Te", 0.8034, 0.8365, 0.1391], ["Mo", 0.3025, 0.5023, 0.0692], ["Te", 0.9704, 0.1697, 0.9989], ["Te", 0.97, 0.1698, 0.1387], ["Mo", 0.4682, 0.835, 0.0691], ["Te", 0.1363, 0.5027, 0.9993], ["Te", 0.1356, 0.5024, 0.139], ["Mo", 0.4693, 0.3354, 0.069], ["Te", 0.1374, 0.0037, 0.9998], ["Te", 0.1365, 0.0038, 0.1398], ["Mo", 0.6367, 0.6696, 0.0691], ["Te", 0.303, 0.3359, 0.9993], ["Te", 0.3043, 0.337, 0.1389], ["Mo", 0.8043, 0.0027, 0.0686], ["Te", 0.4687, 0.6683, 0.0], ["Te", 0.47, 0.6694, 0.1392], ["Mo", 0.6366, 0.1703, 0.0684], ["Te", 0.3026, 0.8366, 0.9995], ["Te", 0.302, 0.8347, 0.1392], ["Mo", 0.8029, 0.5043, 0.0674], ["Te", 0.4684, 0.1682, 0.9988], ["Te", 0.4707, 0.1702, 0.1385], ["Mo", 0.9708, 0.8372, 0.0695], ["Te", 0.6327, 0.5009, 0.9993], ["Te", 0.6377, 0.5031, 0.1385], ["Mo", 0.9695, 0.3362, 0.0687], ["Te", 0.6356, 0.0017, 0.9996], ["Te", 0.6369, 0.0022, 0.1373], ["O", 0.3116, 0.8924, 0.4704], ["Er", 0.6341, 0.1075, 0.4112], ["O", 0.252, 0.3126, 0.2645], ["O", 0.9052, 0.1285, 0.8153], ["O", 0.0218, 0.6622, 0.4684], ["O", 0.0673, 0.1508, 0.4126], ["Er", 0.1937, 0.5703, 0.3299], ["O", 0.3608, 0.3205, 0.826], ["O", 0.3983, 0.601, 0.7405], ["O", 0.3434, 0.2115, 0.719], ["Al", 0.8631, 0.8251, 0.4662], ["Al", 0.3234, 0.0446, 0.5798], ["Al", 0.6279, 0.8428, 0.4248], ["O", 0.1615, 0.4419, 0.7582], ["Al", 0.6979, 0.1064, 0.5788], ["Al", 0.6882, 0.5678, 0.4929], ["Er", 0.6873, 0.2598, 0.8185], ["O", 0.9399, 0.1441, 0.3019], ["Er", 0.4954, 0.7934, 0.5299], ["O", 0.5826, 0.6201, 0.8123], ["Er", 0.9627, 0.9775, 0.7674], ["O", 0.2965, 0.6751, 0.5285], ["O", 0.1043, 0.9398, 0.7956], ["O", 0.9985, 0.8583, 0.431], ["O", 0.2682, 0.1599, 0.3685], ["O", 0.7975, 0.9055, 0.4287], ["O", 0.3497, 0.3767, 0.6253], ["Er", 0.4575, 0.9223, 0.7443], ["O", 0.8074, 0.8699, 0.8179], ["O", 0.7497, 0.1592, 0.8766], ["O", 0.7112, 0.5421, 0.3418], ["Er", 0.0668, 0.4712, 0.6344], ["O", 0.029, 0.9755, 0.3341], ["Er", 0.6928, 0.9104, 0.6826], ["O", 0.7604, 0.4491, 0.2721], ["Al", 0.5554, 0.693, 0.7601], ["O", 0.1688, 0.98, 0.5565], ["O", 0.6531, 0.7128, 0.7043], ["Er", 0.3314, 0.8306, 0.3927], ["Al", 0.4121, 0.158, 0.3595], ["O", 0.3593, 0.6525, 0.3826], ["Al", 0.4132, 0.5795, 0.425], ["Al", 0.6505, 0.0665, 0.2791], ["O", 0.2539, 0.5772, 0.6645], ["O", 0.3345, 0.0052, 0.7567], ["O", 0.4837, 0.4564, 0.7064], ["Al", 0.0263, 0.2704, 0.4105], ["O", 0.0279, 0.7476, 0.5913], ["O", 0.6707, 0.9368, 0.2888], ["O", 0.6123, 0.0749, 0.7871], ["O", 0.0358, 0.5323, 0.5565], ["O", 0.1743, 0.8972, 0.3786], ["Er", 0.8561, 0.0751, 0.4792], ["Al", 0.4579, 0.9333, 0.6277], ["O", 0.5458, 0.8997, 0.3853], ["O", 0.9599, 0.9816, 0.5073], ["Er", 0.2674, 0.1234, 0.7936], ["Er", 0.4343, 0.5852, 0.6538], ["O", 0.5647, 0.7085, 0.5898], ["O", 0.3656, 0.1568, 0.6282], ["O", 0.8781, 0.053, 0.7126], ["O", 0.6855, 0.1606, 0.3337], ["Al", 0.1227, 0.016, 0.401], ["O", 0.6039, 0.369, 0.7839], ["O", 0.5132, 0.2786, 0.3208], ["O", 0.9985, 0.4966, 0.2878], ["O", 0.1465, 0.6702, 0.3852], ["O", 0.7266, 0.2611, 0.4664], ["O", 0.4793, 0.0497, 0.6754], ["Al", 0.8616, 0.5431, 0.3297], ["Er", 0.5542, 0.4269, 0.8523], ["O", 0.093, 0.3622, 0.3547], ["Er", 0.6088, 0.2887, 0.5164], ["O", 0.8211, 0.3493, 0.7482], ["O", 0.3227, 0.9023, 0.5928], ["O", 0.044, 0.6119, 0.7202], ["O", 0.1366, 0.3688, 0.5847], ["O", 0.7783, 0.1921, 0.2431], ["O", 0.1884, 0.9427, 0.6761], ["O", 0.5279, 0.7078, 0.4624], ["Al", 0.3815, 0.456, 0.2674], ["Er", 0.8852, 0.2888, 0.3222], ["O", 0.5945, 0.8523, 0.7657], ["Al", 0.1257, 0.0662, 0.5154], ["O", 0.4061, 0.0146, 0.3445], ["O", 0.6338, 0.8202, 0.8847], ["O", 0.4941, 0.0163, 0.2492], ["Er", 0.169, 0.4748, 0.5156], ["O", 0.6497, 0.964, 0.4748], ["O", 0.2189, 0.0736, 0.4601], ["O", 0.7694, 0.6557, 0.6248], ["O", 0.3366, 0.7875, 0.305], ["O", 0.9352, 0.8283, 0.7066], ["O", 0.7283, 0.6268, 0.8832], ["Al", 0.6479, 0.6112, 0.3822], ["Er", 0.8768, 0.5683, 0.586], ["Al", 0.343, 0.9281, 0.2869], ["O", 0.2224, 0.234, 0.5254], ["O", 0.4875, 0.8374, 0.6694], ["Er", 0.8365, 0.9761, 0.3428], ["O", 0.5573, 0.9653, 0.5731], ["O", 0.4871, 0.5003, 0.3975], ["Al", 0.0531, 0.7452, 0.4079], ["Er", 0.9923, 0.2608, 0.7488], ["Al", 0.7011, 0.7376, 0.8512], ["O", 0.7662, 0.7256, 0.5247], ["Er", 0.7039, 0.2509, 0.6689], ["Er", 0.7061, 0.9883, 0.8288], ["O", 0.7233, 0.0879, 0.6464], ["O", 0.0981, 0.1243, 0.6154], ["O", 0.841, 0.1342, 0.5547], ["Al", 0.7891, 0.6972, 0.6915], ["Al", 0.2472, 0.6015, 0.7333], ["Er", 0.9004, 0.451, 0.4579], ["O", 0.0161, 0.356, 0.4629], ["Al", 0.3486, 0.0484, 0.4691], ["O", 0.6439, 0.7497, 0.3637], ["O", 0.5322, 0.4871, 0.2612], ["O", 0.2976, 0.4543, 0.4618], ["O", 0.4677, 0.1592, 0.4264], ["O", 0.772, 0.4909, 0.5142], ["O", 0.1969, 0.9068, 0.2696], ["O", 0.3574, 0.5784, 0.282], ["Al", 0.7273, 0.7526, 0.588], ["O", 0.8721, 0.4408, 0.3753], ["Er", 0.9272, 0.1271, 0.628], ["Al", 0.8863, 0.5006, 0.7172], ["O", 0.818, 0.9003, 0.6197], ["O", 0.4194, 0.1268, 0.5268], ["O", 0.8557, 0.161, 0.3998], ["Al", 0.0864, 0.8668, 0.3187], ["O", 0.9708, 0.7078, 0.3387], ["O", 0.9719, 0.2935, 0.6704], ["Al", 0.6075, 0.4248, 0.2969], ["Er", 0.1668, 0.7555, 0.5338], ["Al", 0.613, 0.4367, 0.7247], ["Al", 0.3425, 0.0708, 0.6908], ["O", 0.5849, 0.3359, 0.6713], ["O", 0.1304, 0.1884, 0.7643], ["O", 0.6786, 0.2386, 0.5841], ["O", 0.279, 0.751, 0.7559], ["Er", 0.036, 0.9113, 0.6262], ["Er", 0.5014, 0.7603, 0.3152], ["Er", 0.3558, 0.3172, 0.4559], ["Er", 0.1333, 0.1993, 0.3214], ["Al", 0.2093, 0.2753, 0.5904], ["O", 0.6121, 0.3091, 0.8822], ["Er", 0.3064, 0.3794, 0.7587], ["O", 0.5386, 0.4252, 0.4951], ["O", 0.7751, 0.5605, 0.7225], ["O", 0.7497, 0.6556, 0.436], ["Er", 0.1388, 0.819, 0.7422], ["O", 0.8667, 0.4499, 0.6507], ["Al", 0.424, 0.3061, 0.6619], ["H", 0.0044, 0.5142, 0.2511], ["H", 0.8342, 0.1648, 0.2295], ["H", 0.4964, 0.0798, 0.2261], ["H", 0.7764, 0.4061, 0.2445], ["H", 0.5622, 0.7782, 0.9073], ["H", 0.9331, 0.1655, 0.8492], ["H", 0.7219, 0.1741, 0.9093], ["H", 0.7956, 0.6434, 0.9067]]}, "definitions": "The barrier for holes is the channel's valence edge less the insulator's, and that for electrons is the insulator's conduction edge less the channel's. By our own rule, the glass's valence edge passes over one filled level for every 20 anions, which in oxides usually puts it 0.2 to 0.7 eV under the highest, and with nitrogen can put it further. Its conduction edge passes over up to as many empty levels that are spread over fewer than ten atoms.", "run_times": ["r²SCAN and HSE06 on the channel in our DFT code, 2 runs (3 to 12 atoms): 17 to 235 s each on 16 vCPUs (AMD EPYC, Intel Xeon).", "melt, quench and vibrations of the glass with PET-MAD, 6 runs (110 atoms): 2,322 to 3,211 s each on 4 vCPUs (AMD EPYC).", "r²SCAN relaxation of the glass in our DFT code, 6 runs (110 atoms): 105 to 1,560 s each on 16 vCPUs (AMD EPYC, Intel Xeon).", "levels of the glass in our DFT code, once with HSE06 and twice with dielectric-dependent PBE0, 6 runs (110 atoms): 203 to 401 s each on 16 vCPUs (AMD EPYC, Intel Xeon).", "melt and quench of the film with PET-MAD, 16 runs (162 atoms): 2,057 to 3,717 s each on 4 vCPUs (AMD EPYC).", "relaxation of the sheet on the film with PET-MAD and D3, 16 runs (198 atoms): 492 to 860 s each on 4 vCPUs (AMD EPYC, Intel Xeon).", "r²SCAN+rVV10 relaxation of the stack in our DFT code, 15 runs (198 atoms): 114 to 372 s each on 16 vCPUs (AMD EPYC, Intel Xeon).", "r²SCAN+rVV10 relaxation of the stack in our DFT code, with no result as it stopped with an error, 2 runs: 229 to 234 s each on 16 vCPUs (AMD EPYC)."]}